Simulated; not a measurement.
{"formula": "Zr2Zn2Al", "space_group": "P4/mbm", "property": "relaxed structure and formation energy", "method": {"name": "r²SCAN", "program": "dft", "known_error": "On alloys and other crystals with few anions or none in our tests, it missed measured formation enthalpies by 0.05 eV per atom and volumes by 1.5% on average. Its competing phases and elements may have used any of our builds. Put on one zero, their energies agreed within 0.13 meV per atom in nine of ten, but about one magnetic run in fifty ended in another state."}, "notes": ["A learned potential took the relaxation's first steps, and DFT finished it. No distortion of lower symmetry was looked for, except any that an order of spins or orbitals brings, so the crystal may be unstable against one.", "The hull is built from a list of measured and predicted phases of these elements, in the same method. Most of those were relaxed by a learned potential and then loosely by DFT, which in a few left the potential's cell as it was.", "In our tests the cohesive energies of 22 transition metals missed by 0.4 eV per atom on average, and a compound carries its elements' errors in proportion.", "The states at the Fermi level are averaged over about 0.1 eV.", "The formation energy is relative to ω-Zr (lower in r²SCAN than its usual form), hcp Zn and fcc Al."], "values": {"formation_energy_eV_per_atom": -0.406, "energy_above_hull_meV_per_atom": 41, "cohesive_energy_eV_per_atom": 3.99, "band_gap_eV": 0.0, "states_at_fermi_level_per_eV_per_atom": 0.56, "unenhanced_sommerfeld_coefficient_mJ_per_K2_per_mol_of_atoms": 1.32, "density_g_per_cm3": 6.24, "volume_Å3_per_atom": 18.1, "magnetic_order": "none", "dimensions_of_bonding": 3, "is_polar": false, "nearest_neighbours_Å": {"Zn–Zn": 2.45, "Zn–Al": 2.59, "Zr–Zn": 2.79}, "neighbours": {"Zr": "6 Zn (2 at 2.79 and 4 at 2.88 Å), 5 Zr (1 at 3.17 and 4 at 3.47 Å) and 4 Al at 3.21 Å", "Zn": "1 Zn at 2.45 Å, 2 Al at 2.59 Å and 6 Zr (2 at 2.79 and 4 at 2.88 Å)", "Al": "4 Zn at 2.59 Å and 8 Zr at 3.21 Å [cuboctahedron]"}, "lowest_mixture_of_other_formulas": [{"formula": "ZrZn2", "space_group": "Fd-3m", "share_of_atoms": 0.48, "formation_energy_eV_per_atom": -0.374, "structure_is_from": "the Materials Project"}, {"formula": "Zr4Al3", "space_group": "P6/mmm", "share_of_atoms": 0.28, "formation_energy_eV_per_atom": -0.512, "structure_is_from": "the Materials Project"}, {"formula": "ZrZnAl", "space_group": "Imma", "share_of_atoms": 0.24, "formation_energy_eV_per_atom": -0.517, "structure_is_by_analogy": true}], "energy_above_that_mixture_meV_per_atom": 41}, "structure": {"cell": {"a": 6.609, "c": 4.143}, "sites": [["Zr", "4g", 0.1696, 0.6696, 0], ["Zn", "4h", 0.3691, 0.8691, 0.5], ["Al", "2b", 0, 0, 0.5]], "relaxed_in": "r²SCAN", "before_relaxation": {"source": "a calculated one from the Alexandria database", "space_group": "P4/mbm", "cell": {"a": 6.664, "c": 4.146}, "sites": [["Zr", "4g", 0.1693, 0.6693, 0], ["Zn", "4h", 0.3686, 0.8686, 0.5], ["Al", "2b", 0, 0, 0.5]]}}, "notes_on_the_results": {"notes": ["Another structure of this formula, one from Alexandria in space group Cmmm, lies 21 meV per atom below the crystal. That structure has a formation energy of −0.427 eV per atom and 17.8 Å³ per atom, and is listed with 5 atoms in its primitive cell. On its own mesh of k-points, that structure's gap is zero in r²SCAN.", "No lower state came from starting with parallel or opposed spins."]}, "run_times": {"relaxation_and_ground_state": ["The learned potential PET-MAD, first guess at the structure, which DFT may not use (10 atoms): 14 s on 4 vCPUs (AMD EPYC).", "r²SCAN single point, 9 runs (10 atoms): from 9 s (48 k-points, spin-polarised) to 56 s (180 k-points, spin-polarised, light settings) on 4 vCPUs (Intel Xeon), summing to 3.4 min.", "r²SCAN single point, 3 runs (20 atoms, 96 k-points, spin-polarised, light settings): 5 to 15 s each on 16 vCPUs, summing to 32 s.", "r²SCAN relaxation (10 atoms, 192 k-points, 5 steps): 29 s on 4 vCPUs (Intel Xeon).", "r²SCAN relaxation (10 atoms, 504 k-points, 5 steps): 14 s on 16 vCPUs (Intel Xeon).", "r²SCAN single point with band energies (10 atoms, 250 k-points, bands at 138 k-points): 8 s on 16 vCPUs (AMD EPYC).", "Together these used 31 vCPU-minutes."]}}